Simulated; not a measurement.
{"material": "amorphous Si₇₂Zr₂₃P₅ oxide", "nominal_atomic_percent": {"O": 66.94, "P": 1.65, "Si": 23.8, "Zr": 7.6}, "how_its_cells_were_made": "The learned potential PET-MAD-S 1.6 cooled 6 melts of about 101 atoms (starting temperature 3800 to 4500 K) at 85 to 98 K/ps, with its pressure corrected to DFT's, to 45% of their starting temperature, and then to 300 K in a few ps. VASP, in r²SCAN+rVV10 without spin, then relaxed each glass's atoms and volume at 0 K. Springs kept the hot anions from pairing. So fast a quench leaves more disorder than a real glass has, and the composition may really crystallise or unmix.", "cell": "Number 4 of 6. One cell's values scatter about the glass's.", "atoms_in_the_cell": {"O": 67, "P": 2, "Si": 24, "Zr": 7}, "structure": {"method": "A learned potential's quench, last relaxed in r²SCAN+rVV10 by our DFT code.", "cubic_cell_side_angstrom": 11.792, "positions_angstrom": {"O": [[2.05, 3.27, 9.34], [7.88, 9.97, 2.29], [7.47, 6.55, 0.56], [11.76, 6.07, 9.59], [8.75, 6.91, 3.37], [1.31, 0.74, 1.37], [6.08, 8.03, 2.87], [0.07, 11.3, 8.94], [8.97, 2.35, 5.86], [10.16, 0.5, 7.19], [5.35, 10.46, 2.22], [10.3, 9.06, 3.77], [7.79, 2.49, 10.82], [3.08, 7.45, 10.22], [7.64, 4.87, 9.91], [6.28, 7.41, 10.07], [1.87, 0.36, 10.62], [9.99, 7.2, 8.0], [0.82, 3.91, 11.59], [4.94, 0.68, 7.52], [3.06, 6.16, 7.76], [9.31, 4.93, 5.96], [5.06, 5.78, 3.92], [2.76, 9.71, 1.85], [2.93, 2.43, 11.79], [8.9, 8.19, 5.78], [5.08, 8.02, 5.26], [1.76, 9.3, 4.24], [3.56, 2.91, 7.1], [5.69, 0.65, 4.99], [4.8, 6.61, 0.26], [3.73, 0.09, 0.74], [6.28, 8.86, 0.41], [9.12, 4.49, 0.07], [0.29, 10.63, 6.45], [10.07, 4.42, 2.67], [7.08, 4.26, 2.37], [0.83, 0.27, 3.97], [7.68, 3.78, 7.7], [9.87, 3.71, 9.78], [10.68, 0.15, 2.24], [4.39, 2.47, 3.66], [5.87, 10.26, 6.37], [9.01, 11.69, 4.84], [6.79, 6.11, 7.89], [6.91, 3.88, 5.28], [2.38, 9.99, 9.18], [0.78, 7.89, 7.9], [3.3, 4.86, 10.71], [7.51, 0.45, 6.93], [0.85, 5.08, 2.6], [5.46, 4.22, 8.83], [11.22, 6.27, 0.73], [3.18, 0.85, 5.61], [11.7, 5.46, 7.06], [0.93, 7.77, 2.33], [2.31, 0.58, 8.0], [9.94, 9.79, 7.73], [7.71, 8.53, 8.09], [3.45, 7.61, 3.18], [5.1, 8.23, 7.87], [3.55, 11.67, 3.44], [3.27, 9.49, 6.6], [10.9, 6.72, 4.9], [2.17, 6.31, 0.68], [0.1, 2.51, 2.78], [11.59, 4.14, 4.81]], "P": [[6.85, 4.72, 8.58], [8.58, 3.69, 10.62]], "Si": [[6.46, 9.32, 1.95], [10.88, 5.29, 5.67], [2.23, 3.57, 10.91], [11.53, 6.68, 8.12], [3.48, 1.33, 7.2], [11.53, 4.03, 3.18], [11.01, 10.98, 7.6], [6.03, 0.06, 6.48], [4.92, 7.37, 3.79], [9.17, 8.43, 7.36], [6.24, 7.32, 11.7], [0.82, 6.34, 1.58], [2.42, 0.9, 0.23], [8.25, 3.74, 6.13], [3.84, 10.9, 2.0], [6.48, 7.62, 8.52], [9.69, 7.7, 4.42], [4.81, 9.05, 6.44], [1.67, 11.42, 9.2], [2.2, 8.58, 2.89], [3.34, 6.4, 11.38], [4.25, 1.04, 4.34], [0.27, 0.93, 2.6], [8.93, 0.77, 6.2]], "Zr": [[3.42, 4.42, 8.41], [8.54, 5.51, 1.94], [11.08, 4.95, 11.0], [9.47, 10.72, 3.2], [5.76, 4.0, 3.72], [2.67, 8.16, 8.39], [1.78, 10.92, 5.26]]}}, "density": {"method": "The volume that VASP's r²SCAN+rVV10 gave after the learned potential's quench.", "known_error": "It was 4% from the measured density (root mean square) in 45 oxide glasses and dense films.", "g_per_cm3": 2.48}, "thermal_conductivity": {"method": "Calculated by the harmonic theory of Allen and Feldman, in r²SCAN+rVV10 without spin, by our plane-wave PAW DFT code. That relaxed the cell's atoms again at its volume, to 0.003 eV/Å, and found its force constants by perturbation theory, at 500 eV and Γ. They were interpolated to 4×4×4 wavevectors, with the long-ranged forces of the Born charges. A mode's diffusivity sums its couplings to the others by the heat flux, and we gave that sum's delta function a Gaussian's standard deviation of 1.4 meV, which is four spacings of the lower half of the modes. The modes have Bose–Einstein statistics, and the structure is frozen at every temperature. Anharmonicity, the long free paths of sound waves, any electrons' heat and a film's interfaces are left out.", "known_error": "It usually reads low, and it failed its check on films. For about 55 bulk oxide glasses at room temperature, it gave a median 0.8 of the measured value, and 0.65 to 1.1 for eight in ten. About a quarter of those were measured as diffusivities, which we multiplied by our own heat capacities. For 19 oxide and nitride films the median was 0.8 too, but that range was 0.5 to 1.6, and it predicted the changes between one laboratory's films no better than assuming none. In–Zn and In–Ga–Zn oxides read 0.45 to 0.75, and no oxide of Hf or Zr could be checked. Other temperatures are nearly unchecked, and the cold values can be much lower still, as Si₃N₄'s was at 100 K.", "at_300_k_w_per_m_k": 0.722, "along_x_y_and_z_at_300_k_w_per_m_k": [0.69, 0.744, 0.731], "by_temperature_w_per_m_k": {"100 K": 0.414, "150 K": 0.539, "200 K": 0.621, "250 K": 0.678, "300 K": 0.722, "400 K": 0.783, "500 K": 0.823, "600 K": 0.85}}, "dielectric_response": {"method": "Perturbation theory in r²SCAN+rVV10 by our DFT code, on a shifted 2×2×2 mesh, with the ions' part from the harmonic modes at Γ. One soft mode can dominate that part in a cell.", "known_error": "These weren't themselves checked against measurements. In 356 oxide cells both constants were a median 2% above those of a method in VASP, whose static constant erred by about 25% against measured oxides. That one was 1.6 to 1.8 times too high for five of nine films with much La or Zr, and only 0.4 to 0.6 of the four highest measured constants, those of Nb₂O₅, SrTa₂O₆, LaLuO₃ and a bismuth borate.", "electronic_dielectric_constant": 2.32, "static_dielectric_constant": 4.89, "mean_born_charges_e": {"O": -1.75, "P": 3.43, "Si": 3.37, "Zr": 4.22}}, "run_times": ["r²SCAN+rVV10 relaxation, perturbation theory with a field and Allen–Feldman sums in our DFT code (100 atoms): 721 s on 16 vCPUs (AMD EPYC)."]}